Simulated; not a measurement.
{"formula": "AgBi2IrO6", "space_group": "R3", "property": "electric field gradients and quadrupole couplings", "method": {"name": "r²SCAN", "program": "dft", "known_error": "These runs use's own PAW data, which differ from the ground state's."}, "notes": ["Spin–orbit coupling is left out, which can move the gradients at and beside Bi and Ir. In our tests it moved some heavy elements' by next to nothing, and Bi's in Bi₂Se₃ by over half.", "The remaining notes are on the crystal's structure and ground state.", "r²SCAN puts Cu's and Ag's filled d levels too high, so such a compound's gap is typically 0.8 to 1.5 eV too narrow, and can close."], "caution": "Some of these results are doubtful; see the notes after them.", "values": {"sites": {"Ag": {"Vzz_1e21_V_per_m2": 10.9, "asymmetry": 0.0}, "Bi1": {"Vzz_1e21_V_per_m2": 21.6, "asymmetry": 0.0, "Vzz_axis": "along c", "isotope": "209Bi", "quadrupole_coupling_size_MHz": 220, "highest_NQR_line_MHz": 36.7}, "Bi2": {"Vzz_1e21_V_per_m2": 2.74, "asymmetry": 0.0, "Vzz_axis": "along c", "isotope": "209Bi", "quadrupole_coupling_size_MHz": 28.0, "highest_NQR_line_MHz": 4.67}, "Ir": {"Vzz_1e21_V_per_m2": 5.32, "asymmetry": 0.0, "isotope": "191Ir", "quadrupole_coupling_size_MHz": 105, "highest_NQR_line_MHz": 52.4}, "O1": {"Vzz_1e21_V_per_m2": -6.32, "asymmetry": 0.36, "isotope": "17O", "quadrupole_coupling_size_MHz": 3.91, "highest_NQR_line_MHz": 1.15}, "O2": {"Vzz_1e21_V_per_m2": -5.84, "asymmetry": 0.47, "isotope": "17O", "quadrupole_coupling_size_MHz": 3.61, "highest_NQR_line_MHz": 1.04}}}, "structure": {"cell": {"a": 5.768, "c": 14.811}, "sites": [["Ag", "3a", 0, 0, 0], ["Bi", "3a", 0, 0, 0.2277], ["Bi", "3a", 0, 0, 0.7474], ["Ir", "3a", 0, 0, 0.5387], ["O", "9b", 0.0539, 0.3522, 0.1368], ["O", "9b", 0.0704, 0.6734, 0.2898]], "relaxed_in": "r²SCAN", "starting_structure": "a calculated one from the Alexandria database"}, "ground_state": {"method": "r²SCAN", "program": "dft", "energy_above_hull_meV_per_atom": 74, "magnetic_order": "none"}, "notes_on_the_results": {"notes": ["The gradients are for atoms at rest. Vzz is the tensor's principal value of largest size. A coupling is the size of eQVzz/h, for the isotope's tabulated quadrupole moment Q (Stone, IAEA, INDC(NDS)-0833, 2021, and for Bi arXiv:2503.19488). A site's number counts its element's sites in the structure's order.", "By Löwdin's projections in the DFT code, Bi1's p orbital along the axis of Vzz holds 0.51 electrons, and the two across it 0.56 each on average; Bi2's p orbital along the axis of Vzz holds 0.55 electrons, and the two across it 0.54 each on average. These counts move charge from anions to cations, so they compare only between sites with like neighbours, and to about 0.03 electron. In our tests an imbalance of under 0.2 electron followed the gradient poorly.", "The gradient at Ir is less sure than the known error says.", "At Ag, Ir, O1 and O2, a coarser mesh of k-points may change the gradient by up to a quarter, or by 0.04 × 10²¹ V/m² where it is small."]}, "run_times": {"this_property": ["r²SCAN single point with electric field gradients (10 atoms, 14×14×14 k-mesh): 2.8 min on 4 vCPUs (Intel Xeon).", "r²SCAN single point with electric field gradients on a coarser k-mesh as a check (10 atoms, 11×11×11 k-mesh): 4.7 min on 4 vCPUs (Intel Xeon).", "r²SCAN single point (10 atoms, 9×9×9 k-mesh): 14 s on 16 vCPUs (AMD EPYC).", "Together these used 34 vCPU-minutes."]}}